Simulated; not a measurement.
{"formula": "La3FeBi", "space_group": "R3m", "property": "orbital make-up of the electronic states", "method": {"name": "r²SCAN+rVV10, with Löwdin's projections of the states", "program": "our DFT code", "known_error": "In our tests on 61 crystals, our DFT code and VASP agreed within 0.05 eV on a centre and 1 point on a share nine times in ten, but another choice of orbitals often changes a share by 10 to 60% of itself, and typically moves a centre by 0.1 eV, or by 0.3 for an early metal's d and 0.7 for a metal's p."}, "notes": ["Our DFT code projects the states on free atoms' orbitals, made orthogonal by Löwdin's method, and our own script averages over energy, so counts and shares are approximate.", "A shell's centre is the mean energy of the middle 80% of its filled states, over all its element's atoms, and its marks are the means around their 10% and 90% points. Its count includes its share of the bonds, so a formally empty shell has one too.", "Energies are from the Fermi level, and states are counted down to −12 eV, or −17 for La 5d, Bi 6s and Bi 6p. A shell may have gaps between its marks, so its centre is a mean and needn't be a level. Weight in a distant band can pull a mark far out, and the centre too.", "Densities of states are of both spins, and are converged to about 5%, except beside narrow peaks and in dips. Those at the Fermi level are averaged over about 0.1 eV, so beside a steep edge they take in its tail.", "The rest of the states lies in shells that aren't named, such as most elements' outer s, or in no orbital, as between the atoms. Most metals' empty p shells aren't projected on, so their neighbours' counts and shares take in part of that weight.", "The d shell of La is wide enough to take in part of the neighbours' states, so its weight in the filled states and at the Fermi level can be too high.", "The f shell of La is empty in the free atom, so its count is mixed in from other states, and its weight in the filled states and at the Fermi level depends much on the projection.", "These states are calculated without spin–orbit coupling, which would split Bi 6p.", "The remaining notes are on the crystal's structure and ground state.", "r²SCAN puts the magnetic metals Cr, Fe and Co too low in energy beside many of their compounds, so one that has been made can seem unstable, most of all where that element is among its competing phases."], "values": {"filled_shells": {"La 5d": {"electrons_per_atom": 2.3, "centre_eV": -2.2, "lower_mark_eV": -3.7, "upper_mark_eV": -0.4}, "La 4f": {"electrons_per_atom": 0.2, "centre_eV": -1.62, "lower_mark_eV": -2.7, "upper_mark_eV": -0.3}, "Fe 3d": {"electrons_per_atom": 7.0, "centre_eV": -2.07, "lower_mark_eV": -2.9, "upper_mark_eV": -1.0}, "Bi 6s": {"electrons_per_atom": 1.6, "centre_eV": -11.0, "lower_mark_eV": -11.1, "upper_mark_eV": -10.9}, "Bi 6p": {"electrons_per_atom": 3.7, "centre_eV": -2.61, "lower_mark_eV": -3.4, "upper_mark_eV": -1.8}}, "states_at_the_fermi_level_per_eV_per_atom": 0.79, "mean_states_per_eV_per_atom_in_ranges_from_the_fermi_level": {"−1.5 to 0 eV": 0.49, "−0.3 to 0 eV": 0.65, "0 to 0.3 eV": 0.83, "0 to 1.5 eV": 1.22}, "shares_at_the_fermi_level_percent": {"La 5d": 64, "Fe 3d": 13, "La 4f": 7, "Bi 6p": 2, "the rest": 13}, "states_at_the_fermi_level_per_eV_per_atom_of_its_element": {"La 5d": 0.85, "La 4f": 0.098, "Fe 3d": 0.5, "Bi 6s": 0.01, "Bi 6p": 0.088}}, "structure": {"cell": {"a": 7.384, "c": 9.131}, "sites": [["La", "9b", 0.1653, 0.8347, 0], ["Fe", "3a", 0, 0, 0.1408], ["Bi", "3a", 0, 0, 0.6626]], "relaxed_in": "r²SCAN+rVV10", "starting_structure": "a calculated one from the Open Quantum Materials Database"}, "ground_state": {"method": "r²SCAN+rVV10", "program": "our DFT code", "energy_above_hull_meV_per_atom": 134, "magnetic_order": "none"}, "notes_on_the_results": {"notes": ["Within 1.5 eV of the Fermi level the density of states, per eV and atom and averaged over about 0.1 eV, is highest (1.97) at +1.20 eV. Within 1.5 eV of the Fermi level it is lowest (0.35) at −0.65 eV."]}, "run_times": {"this_property": ["Our DFT code, r²SCAN+rVV10 single point with density of states (5 atoms, 7×7×7 k-mesh, 13×13×13 k-mesh for the density of states): 27 s on 16 vCPUs (AMD EPYC)."]}}